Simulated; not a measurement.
{"material": "amorphous SiO₂/largely crystalline HfO₂ with an oxide layer of 50% Gd and 50% Tm", "family": "dipole layers between amorphous silica and largely crystalline hafnia", "design": {"dopant": "Tm", "codopant": "Gd", "share": 50}, "added_cations_1e14_per_cm2": {"Gd": 3.63, "Tm": 3.63}, "method": "Learned potentials made this structure. NEP89 quenched the two films, and PET-MAD relaxed them, and then, with every mass set to 25 u, melted the middle of the stack at 5000 K, held it at 3200 K for 4.5 ps, cooled it to 1400 K in 9 ps and then to 100 K, and relaxed it. r²SCAN in VASP at 420 eV (PAW, Γ point, dipole correction) then relaxed it for up to 12 steps, towards 0.12 eV/Å. Atoms tagged 0 stayed where the potentials put them, and those tagged 2 moved as one body. A threshold shift is the vacuum step of a blank, which is the same stack with a layer of HfO₂, less this stack's. The learned potential is poor for open 4f shells, so it melted Y in place of Gd, and only the DFT relaxation tells the two apart. There Gd is trivalent, with its 4f electrons held in the core, so their levels are left out of the gap. The learned potential is poor for open 4f shells, so it melted Lu in place of Tm, and only the DFT relaxation tells the two apart. There Tm is trivalent, with its 4f electrons held in the core, so their levels are left out of the gap. Our DFT code has no PAW file of Eu, Gd or Yb with 4f in the core, so VASP calculated these cells. The undoped ones are our DFT code's.", "check_against_measurements": "This method missed its check: for six elements, differences between mean shifts were 0.32 V off, where 0.25 was allowed and predicting no change gives 0.44. That supports a large change's direction, and not its size. The other quantities are unchecked. Measured with Gd alone, in other stacks: about −0.35 V from a cap of unknown dose, though +0.11 V without the gate's silicon overlayer (Caraveo-Frescas et al., Applied Physics Letters, 2012). No measured shift was compared for Tm.", "limits": "There is no silicon channel, gate metal or fixed charge, and the layer was put at the interface by hand. The potentials have no explicit long-range electrostatics. PET-MAD's energies favour large dipoles more than r²SCAN's do, so it probably exaggerates differences between layers. The slab's free faces can set its gap. The melt's height is fixed by an assumed volume for each oxide, which the added thickness mostly repeats.", "note": "This is one small glass. Its step scatters from glass to glass by 0.6 to 1.2 V, depending on the layer, so only the mean of many is a prediction. A state's shares are of its weight inside VASP's PAW spheres, and another division would give other shares.", "caution": "Some of these results are doubtful; see the notes after them.", "zero_of_the_shifts": "The blank only adds HfO₂ to HfO₂, which should shift nothing, yet its vacuum step lies 0.26 ± 0.05 V from that of the stack with no layer, for an unknown cause. So the zero of these shifts is unsure by about that much, and those from the blank were mostly more negative than the measured ones.", "threshold_shift_of_all_cells_V": {"mean": -0.281, "standard_error": 0.082, "cells": 128, "mean_from_the_stack_with_no_layer": -0.016}, "r2SCAN": {"vacuum_step_hafnia_less_silica_eV": -1.41, "slab_gap_eV": 3.429, "highest_filled_state_shares": {"Si": 0.0, "O": 0.85, "Hf": 0.02, "Gd": 0.0, "Tm": 0.13}, "lowest_empty_state_shares": {"Si": 0.0, "O": 0.14, "Hf": 0.86, "Gd": 0.0, "Tm": 0.0}, "threshold_shift_V": -0.369, "largest_force_left_eV_per_angstrom": 0.208, "dopants": {"Gd": {"effective_coordination_number": 5.24, "oxygen_bond_angstrom": 2.311, "share_of_its_oxygens_on_Si": 0.24, "share_of_its_oxygens_on_Hf": 0.71}, "Tm": {"effective_coordination_number": 4.63, "oxygen_bond_angstrom": 2.172, "share_of_its_oxygens_on_Si": 0.5, "share_of_its_oxygens_on_Hf": 0.38}}, "Si_O_Si_bridges": 44, "oxygens_on_one_Si": 8, "O_O_bonds": 0}, "structure_from_the_learned_potentials": {"cell_angstrom": [10.5, 10.5, 29.0], "elements": "Si O O Si O O O O O O O O O O Si O O O O Si O Si O Si O O O Si O O Si O Si Si O O O O O Si O O Si Si Si Si Si O O O O O O Si Si O O O Si Si Si Si O O O O O O Si Si O O O O O Hf O O Hf Hf O O O Hf Hf O Hf O Hf O O Hf O O O O O O O O O O Hf Hf O Hf O Hf Hf Hf O O Hf O O O O O O O O Hf O O O O O O Hf O O Hf O Hf Hf O Hf O Hf Hf Hf O O O O O Gd O Gd Gd O O O Tm Tm O O O O O Tm O Tm Gd", "tags": "01100000110010110111111101010010011001101110101111100110110000110000011012222112121222122211122222122121112111112111221112112121122211112221212211111111111111111111", "positions_angstrom": [[5.218, 5.362, 7.891], [8.377, 5.826, 9.993], [7.656, 3.773, 8.76], [4.324, 3.213, 6.002], [1.137, 1.319, 5.817], [6.629, 0.207, 6.02], [0.399, 10.289, 7.972], [4.559, 6.758, 7.332], [1.778, 5.14, 9.37], [2.205, 0.198, 11.804], [2.836, 3.386, 5.36], [2.194, 7.564, 6.548], [0.864, 7.868, 9.777], [7.838, 1.337, 8.137], [1.269, 3.56, 9.173], [8.031, 5.695, 12.722], [4.456, 1.588, 6.13], [8.963, 9.243, 9.46], [0.049, 6.513, 14.272], [8.716, 1.147, 11.751], [5.268, 5.449, 9.445], [4.755, 9.557, 9.234], [4.359, 10.202, 10.596], [5.186, 2.9, 11.534], [0.028, 6.51, 5.399], [7.657, 10.433, 11.35], [10.154, 7.907, 7.553], [0.493, 5.346, 13.245], [5.563, 3.87, 5.126], [4.366, 4.037, 7.424], [1.273, 1.529, 11.693], [4.326, 9.26, 6.179], [7.028, 4.199, 5.827], [8.944, 4.725, 8.888], [7.773, 7.932, 11.428], [3.38, 8.829, 8.544], [7.637, 2.713, 6.036], [6.233, 8.838, 9.559], [4.157, 1.781, 12.148], [1.472, 2.885, 6.096], [0.76, 5.915, 11.696], [7.575, 8.405, 14.382], [7.575, 6.311, 11.356], [0.607, 7.782, 6.229], [1.582, 6.461, 10.392], [0.201, 0.11, 6.35], [7.638, 9.144, 10.368], [4.162, 4.215, 11.364], [10.299, 0.828, 11.564], [8.451, 1.755, 13.186], [4.5, 9.797, 13.151], [1.792, 2.91, 7.688], [9.182, 0.542, 6.039], [4.53, 5.724, 10.849], [7.391, 2.334, 9.384], [9.522, 5.233, 7.449], [5.911, 2.403, 10.15], [1.635, 2.489, 10.366], [10.381, 8.952, 8.785], [7.81, 1.194, 6.535], [5.103, 0.162, 6.572], [3.623, 8.076, 7.118], [10.167, 3.774, 9.35], [8.41, 2.223, 10.598], [5.194, 0.178, 8.18], [0.514, 9.245, 5.515], [6.644, 5.122, 7.122], [0.252, 3.848, 5.623], [9.777, 5.136, 5.862], [3.802, 0.154, 12.031], [9.96, 4.115, 13.483], [8.309, 4.967, 5.14], [5.855, 6.41, 11.547], [5.484, 8.482, 22.05], [5.486, 5.763, 21.865], [1.988, 7.017, 23.447], [1.987, 5.764, 21.865], [5.421, 4.768, 17.881], [5.477, 5.569, 19.759], [5.482, 1.762, 23.439], [7.3, 9.89, 20.231], [3.732, 0.469, 23.803], [3.669, 10.351, 20.052], [7.233, 9.6, 22.336], [0.235, 4.355, 22.353], [1.982, 3.237, 22.057], [7.34, 8.469, 18.541], [7.231, 2.909, 23.873], [8.981, 1.762, 23.441], [8.984, 3.24, 22.06], [6.981, 6.93, 19.791], [5.357, 6.168, 16.008], [0.538, 0.47, 15.185], [7.233, 8.164, 23.869], [1.978, 0.513, 21.852], [8.988, 5.768, 21.871], [8.981, 0.515, 21.852], [1.986, 8.484, 22.049], [10.394, 1.311, 18.058], [0.232, 2.908, 23.874], [5.482, 0.511, 21.851], [6.764, 7.419, 16.975], [3.734, 4.352, 22.346], [1.737, 0.721, 19.777], [1.968, 4.972, 13.914], [3.737, 3.388, 17.495], [3.736, 8.165, 23.868], [2.223, 5.86, 19.752], [1.507, 1.158, 16.622], [0.386, 3.34, 18.47], [5.618, 9.642, 18.303], [7.486, 1.741, 19.147], [5.485, 7.016, 23.448], [8.201, 2.7, 15.674], [3.739, 4.461, 20.209], [2.318, 2.256, 18.565], [7.231, 0.467, 23.808], [3.738, 5.72, 23.82], [9.25, 7.357, 18.921], [0.244, 9.83, 20.153], [8.872, 9.749, 18.12], [3.735, 9.6, 22.332], [7.191, 4.446, 20.238], [2.031, 4.804, 17.989], [7.235, 5.721, 23.826], [0.305, 4.888, 20.119], [8.985, 8.486, 22.058], [1.848, 10.029, 17.931], [9.098, 0.704, 19.647], [5.485, 3.236, 22.054], [0.242, 5.721, 23.829], [1.981, 1.762, 23.44], [9.08, 4.302, 18.249], [5.671, 0.671, 19.572], [8.808, 5.644, 19.773], [1.608, 7.565, 18.992], [0.236, 9.602, 22.334], [0.23, 0.467, 23.809], [8.987, 7.019, 23.454], [0.124, 8.63, 18.13], [7.234, 4.354, 22.351], [3.24, 2.055, 15.967], [3.732, 2.91, 23.869], [0.239, 8.165, 23.867], [5.124, 2.116, 18.228], [0.183, 2.105, 20.244], [7.266, 3.265, 17.454], [0.075, 7.537, 16.541], [3.607, 8.622, 18.293], [1.798, 6.132, 15.897], [1.481, 2.345, 13.076], [3.93, 4.547, 15.786], [5.0, 6.768, 14.243], [7.703, 3.894, 13.869], [8.641, 6.992, 15.266], [0.68, 3.059, 16.418], [7.166, 5.227, 15.518], [4.024, 6.975, 19.646], [3.572, 7.215, 16.642], [5.957, 3.329, 12.862], [10.036, 2.217, 14.592], [3.204, 6.675, 10.817], [5.955, 8.244, 13.214], [3.311, 3.261, 13.998]]}, "structure_after_r2SCAN": {"cell_angstrom": [10.5, 10.5, 29.0], "elements": "Si O O Si O O O O O O O O O O Si O O O O Si O Si O Si O O O Si O O Si O Si Si O O O O O Si O O Si Si Si Si Si O O O O O O Si Si O O O Si Si Si Si O O O O O O Si Si O O O O O Hf O O Hf Hf O O O Hf Hf O Hf O Hf O O Hf O O O O O O O O O O Hf Hf O Hf O Hf Hf Hf O O Hf O O O O O O O O Hf O O O O O O Hf O O Hf O Hf Hf O Hf O Hf Hf Hf O O O O O Gd O Gd Gd O O O Tm Tm O O O O O Tm O Tm Gd", "tags": "01100000110010110111111101010010011001101110101111100110110000110000011012222112121222122211122222122121112111112111221112112121122211112221212211111111111111111111", "positions_angstrom": [[5.218, 5.362, 7.891], [8.388, 5.868, 9.954], [7.689, 3.789, 8.75], [4.324, 3.213, 6.002], [1.137, 1.319, 5.817], [6.629, 0.207, 6.02], [0.399, 10.289, 7.972], [4.559, 6.758, 7.332], [1.813, 5.177, 9.308], [2.257, 0.197, 11.676], [2.836, 3.386, 5.36], [2.194, 7.564, 6.548], [0.889, 7.902, 9.749], [7.838, 1.337, 8.137], [1.296, 3.594, 9.146], [8.096, 5.727, 12.671], [4.456, 1.588, 6.13], [8.969, 9.254, 9.435], [0.121, 6.494, 14.188], [8.76, 1.143, 11.702], [5.257, 5.419, 9.443], [4.777, 9.533, 9.222], [4.487, 10.068, 10.665], [5.228, 2.911, 11.46], [0.028, 6.51, 5.399], [7.669, 10.444, 11.305], [10.154, 7.907, 7.553], [0.57, 5.349, 13.148], [5.563, 3.87, 5.126], [4.366, 4.037, 7.424], [1.331, 1.537, 11.604], [4.326, 9.26, 6.179], [7.028, 4.199, 5.827], [8.97, 4.743, 8.892], [7.78, 7.965, 11.395], [3.38, 8.829, 8.544], [7.637, 2.713, 6.036], [6.272, 8.817, 9.472], [4.21, 1.78, 12.051], [1.472, 2.885, 6.096], [0.772, 5.939, 11.611], [7.737, 8.509, 14.282], [7.594, 6.343, 11.322], [0.607, 7.782, 6.229], [1.614, 6.492, 10.338], [0.201, 0.11, 6.35], [7.641, 9.156, 10.315], [4.191, 4.238, 11.39], [10.344, 0.855, 11.44], [8.559, 1.704, 13.167], [4.466, 9.881, 13.238], [1.792, 2.91, 7.688], [9.182, 0.542, 6.039], [4.552, 5.747, 10.848], [7.4, 2.353, 9.356], [9.522, 5.233, 7.449], [5.894, 2.425, 10.051], [1.705, 2.52, 10.313], [10.381, 8.952, 8.785], [7.81, 1.194, 6.535], [5.103, 0.162, 6.572], [3.623, 8.076, 7.118], [10.198, 3.803, 9.369], [8.379, 2.256, 10.608], [5.194, 0.178, 8.18], [0.514, 9.245, 5.515], [6.644, 5.122, 7.122], [0.252, 3.848, 5.623], [9.777, 5.136, 5.862], [3.837, 0.157, 12.018], [10.067, 4.087, 13.336], [8.309, 4.967, 5.14], [5.89, 6.436, 11.498], [5.789, 8.621, 21.86], [5.791, 5.902, 21.676], [2.293, 7.157, 23.258], [2.292, 5.903, 21.676], [5.629, 4.902, 17.741], [5.766, 5.72, 19.597], [5.787, 1.901, 23.249], [7.611, 9.999, 20.064], [4.038, 0.608, 23.614], [3.976, 10.483, 19.897], [7.538, 9.739, 22.146], [0.54, 4.494, 22.164], [2.287, 3.376, 21.867], [7.634, 8.592, 18.391], [7.536, 3.049, 23.684], [9.286, 1.902, 23.252], [9.289, 3.38, 21.871], [7.286, 7.055, 19.635], [5.546, 6.253, 15.892], [0.826, 0.49, 15.11], [7.538, 8.303, 23.68], [2.283, 0.653, 21.663], [9.293, 5.908, 21.682], [9.286, 0.654, 21.663], [2.291, 8.624, 21.86], [10.703, 1.411, 17.918], [0.537, 3.048, 23.685], [5.788, 0.651, 21.662], [6.991, 7.491, 16.874], [4.039, 4.491, 22.156], [2.029, 0.846, 19.617], [2.08, 5.025, 13.766], [4.003, 3.502, 17.37], [4.041, 8.305, 23.679], [2.513, 5.984, 19.583], [1.806, 1.248, 16.495], [0.671, 3.451, 18.315], [5.949, 9.791, 18.144], [7.783, 1.851, 19.01], [5.79, 7.155, 23.259], [8.437, 2.779, 15.581], [4.037, 4.597, 20.044], [2.597, 2.376, 18.415], [7.536, 0.607, 23.619], [4.043, 5.86, 23.631], [9.541, 7.502, 18.777], [0.538, 9.96, 19.99], [9.165, 9.868, 17.953], [4.04, 9.74, 22.142], [7.49, 4.587, 20.042], [2.294, 4.899, 17.847], [7.54, 5.86, 23.636], [0.605, 5.001, 19.965], [9.29, 8.626, 21.868], [2.134, 10.146, 17.797], [9.392, 0.812, 19.475], [5.79, 3.376, 21.864], [0.547, 5.861, 23.639], [2.286, 1.901, 23.251], [9.408, 4.469, 18.078], [5.979, 0.801, 19.412], [9.113, 5.782, 19.601], [1.882, 7.668, 18.816], [0.541, 9.742, 22.144], [0.535, 0.607, 23.619], [9.292, 7.158, 23.264], [0.416, 8.752, 17.976], [7.539, 4.494, 22.161], [3.524, 2.153, 15.863], [4.037, 3.049, 23.68], [0.544, 8.304, 23.678], [5.389, 2.248, 18.122], [0.475, 2.228, 20.074], [7.527, 3.441, 17.346], [0.316, 7.679, 16.392], [3.928, 8.753, 18.104], [1.99, 6.212, 15.756], [1.572, 2.332, 12.992], [4.135, 4.656, 15.652], [5.23, 6.884, 14.135], [7.84, 3.892, 13.766], [8.771, 7.063, 15.171], [0.95, 3.13, 16.26], [7.325, 5.257, 15.43], [4.305, 7.092, 19.479], [3.803, 7.295, 16.499], [6.07, 3.315, 12.749], [10.222, 2.191, 14.502], [3.229, 6.697, 10.792], [6.092, 8.433, 13.13], [3.448, 3.327, 13.885]]}, "notes_on_the_results": {"known_limit": "Where our DFT code holds a lanthanide's 4f shell in the core, it uses pslibrary's PAW files with an added f projector. That projector was set by agreement with VASP, so a repeat in VASP isn't wholly independent. "}, "run_times": ["melt and quench of 2 cells with the learned potential PET-MAD, 64 runs (164 atoms): 3,252 to 5,712 s each on 4 vCPUs (AMD EPYC, Intel Xeon).", "r²SCAN relaxation in VASP, 128 runs (164 atoms): 1,380 to 11,804 s each on 16 vCPUs (AMD EPYC, Intel Xeon).", "HSE06 single point in VASP, 4 runs (164 atoms): 1,364 to 2,276 s each on 16 vCPUs (AMD EPYC)."]}